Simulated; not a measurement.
{"property": "core-level binding energies and their shifts (XPS)", "surface": "bare RuAl(110)", "species": "AsH3 (arsine), adsorbed whole. Its As is bonded to 1 Ru of the surface.", "structure_from": "r²SCAN+rVV10 in our DFT code relaxed it, after a search with a learned potential. It's the lowest structure found in which the adsorbate stays whole, but the search also met a lower product of a reaction. In that functional it lies at -1.50 eV from the clean slab and the free adsorbate.", "series": ["Core levels after adsorption of the hydrides of Ge, As, Se and Br on bare RuAl(110), changing the element", "Core levels after adsorption of the hydrides of group 15 on bare RuAl(110), changing the element", "Core levels after adsorption of the compounds MH3 on bare RuAl(110), changing the central atom M", "Core levels after adsorption of AsH3 on bare silicides and aluminides, changing the compound"], "slab": "The slab was cut from the bulk crystal, with 4 atomic layers. The lowest 2 are held at the bulk's places. Here its cell has 32 Ru, 32 Al, As and 3 H in all, on 1.00 nm², which makes 1.00 of the added species per nm².", "definition": "A binding energy is the energy that takes one electron out of that atom's core shell, with the other electrons relaxed and the nuclei held, as in the main line of an X-ray photoelectron spectrum (XPS). It counts from the Fermi level. For a shift from a gas, the clean face's work function is added. A shift is this line less the other, so that a positive one is a higher binding energy. Its initial-state part is the change in the depth of the shell's Kohn–Sham level without a hole, and its final-state part is the rest, which is negative where the hole is better screened. Satellites, multiplets and vibrations are left out.", "method": "Plane-wave PAW DFT in VASP 6.6.1, in r²SCAN, RPBE and PBEsol, all on that one structure, with a cutoff of 450 eV, real-space projectors, Gaussian smearing of 0.15 eV, a Γ-centred 3×3 mesh, and the Coulomb kernel cut off across the vacuum. The PAW files are Ru, Al_GW, As_GW and H. Each energy is the difference of two self-consistent total energies, with and without the hole (ΔSCF). The hole is spherical and has no spin, and the rest of the core is frozen. The runs have no spin. The electron goes to the Fermi level. Our own classical correction, for a charge and its mirror image with the calculated dipole, takes out the repulsion of the hole's periodic images. Charges are Bader's, from critic2, and count the hole's own. They're only a rough guide to a shift, since a hole makes its atom's basin swell, and the border between two atoms of one element moves easily. So a species' gain of Bader electrons overstates what the hole draws from the slab, most of all where its atom is bonded to the surface. A bond here is a distance within about 0.4 Å of the sum of two covalent radii.", "scale": "The calculation gives only differences, so each functional is made to match one measured line of each element, which no shift depends on: As 3d5/2 at 41.7 eV from the Fermi level in arsenic (as given by the X-Ray Data Booklet); Ru 3d5/2 at 280 eV from the Fermi level in ruthenium (as given by the X-Ray Data Booklet); Al 2p3/2 at 72.7 eV from the Fermi level in aluminium (as given by Preobrajenski et al., 2021).", "known_errors": "Our lab check was on faces of metals, clean and with atoms or small molecules. r²SCAN missed 19 measured shifts of the substrate's own top atoms by 0.07 eV on average, or 20% of their mean size (RPBE by 0.06 eV and PBEsol by 0.06 eV), and by 0.1 at most, and had the right sign in 15 of the 15 of 0.2 eV or more. It missed 34 binding energies by 0.20 eV on average, or 0.05% (RPBE by 0.26 eV and PBEsol by 0.27 eV), and by 0.7 at most. In a change of those from one species or surface to another it missed by 0.29 eV, or 23% of the changes' mean size. That met our own marks. It had no case like this one, with such a species on this sort of substrate, so these values' errors may be larger. The scale of As, Ru and Al is set in a metallic crystal, and carries over to other materials less well. On such scales r²SCAN's binding energies of gases were off from measurements by -0.1 to +0.1 eV for Sn, -1.2 to -0.3 eV for Ti, -1.1 to -0.3 eV for Cr, +0.3 to +0.4 eV for Fe and +0.2 to +0.9 eV for Co (at most 0.3%), and no other element was tested. A distance between such a line and another element's has that error too, and shifts between like compounds should be surer. On the molecules by which we chose the PAW files, r²SCAN's shifts differed on average from those of all-electron PySCF, whose whole core relaxes, by 0.07 eV for As (3%; 3 molecules; 0.03 eV in the final-state part alone), 0.34 eV for Ru (5%; 3 molecules; 0.07 eV in the final-state part alone) and 0.15 eV for Al (6%; 6 molecules; 0.09 eV in the final-state part alone). In tests on Al, Cu or Ru, a line moved by 0.02 eV on average and 0.07 at most with the holes twice as far apart, at the same coverage (6 holes, in PBEsol); by 0.01 eV on average and 0.02 at most with a finer k-mesh (6 holes, in PBEsol); by 0.04 eV on average and 0.14 at most with a cutoff of 600 eV and exact projectors (6 holes, in r²SCAN). At the top of a tall species the holes' distance moved one by 0.11 eV. No thicker slab of a metal was tested. No shift of a surface species from a free molecule was checked against measurements, and such a one also has the error of the face's vacuum level. The lines are for this coverage, and include the field of the species in the other cells. In three PBEsol tests outside metals, a quarter of the coverage moved a line by 0.14 to 0.37 eV, or 14 to 27% of the species' change to the vacuum level. A line also depends on its structure: bonds 0.02 Å shorter moved one molecule's Hf 4f by 0.22 eV.", "substrate": {"about": "Its own lines are of a hole in a supercell of 128 atoms of the bulk crystal, at the slab's calculated lattice. The scales' crystals have lattices of their own, so even a pure metal's line can differ a little from the one that sets its scale.", "binding_energy_eV": {"Ru 3d5/2": {"r²SCAN": 278.67, "RPBE": 278.71, "PBEsol": 278.68}, "Al 2p3/2": {"r²SCAN": 71.62, "RPBE": 71.71, "PBEsol": 71.67}}, "clean_face's_work_function_eV": {"r²SCAN": 4.75, "RPBE": 4.58, "PBEsol": 4.8}, "work_function_with_the_species_in_r²SCAN_eV": 4.28}, "lines": [{"line": "As 3d5/2", "atom": "As1", "which_is": "As in AsH3, bonded to 3 H, and to Ru of the surface", "atoms_like_it_with_itself": 1, "bond_lengths_ang": {"H": [1.51, 1.51, 1.51], "surface Ru": [2.42]}, "height_over_the_clean_face's_outermost_heavy_atom_ang": 2.5, "binding_energy_eV": {"r²SCAN": 42.42, "RPBE": 42.41, "PBEsol": 42.35}, "shifts": [{"from": "free AsH3's As bonded to 3 H", "eV": {"r²SCAN": -1.78, "RPBE": -1.93, "PBEsol": -1.75}, "initial-state_part_in_r²SCAN_eV": 1.4, "final-state_part_in_r²SCAN_eV": -3.18}], "in_r²SCAN": {"bader_charge_without_and_with_the_hole_e": [0.79, 0.47], "species'_gain_of_bader_electrons_with_the_hole": 0.74, "correction_for_the_hole's_images_already_included_eV": -0.02}}, {"line": "Ru 3d5/2", "atom": "Ru2", "which_is": "surface Ru bonded to 6 Al and 4 Ru, and to As of the species", "atoms_like_it_with_itself": 1, "bond_lengths_ang": {"Al": [2.57, 2.57, 2.57, 2.57, 2.65, 2.65], "Ru": [3.01, 3.01, 3.05, 3.05], "species As": [2.42]}, "height_over_the_clean_face's_outermost_heavy_atom_ang": 0.1, "binding_energy_eV": {"r²SCAN": 278.89, "RPBE": 278.9, "PBEsol": 278.87}, "shifts": [{"from": "the substrate's own line", "eV": {"r²SCAN": 0.22, "RPBE": 0.2, "PBEsol": 0.19}, "initial-state_part_in_r²SCAN_eV": 0.25, "final-state_part_in_r²SCAN_eV": -0.03}], "in_r²SCAN": {"bader_charge_without_and_with_the_hole_e": [-1.77, -1.62], "correction_for_the_hole's_images_already_included_eV": 0.0}}], "agreement_of_the_functionals": {"shifts_whose_sign_they_agree_on": 2, "shifts_whose_sign_they_disagree_on": 0, "their_mean_span": "0.10 eV, or 10% of the shifts' mean size"}, "clean_face's_top_atoms'_binding_energies_in_r²SCAN_eV": ["Ru bonded to 6 Al and 4 Ru, 0.0 Å deep: 278.53", "Ru bonded to 8 Al and 6 Ru, 2.1 Å deep: 278.81"], "structure": {"about": "In Å, with z along the outward normal. The atoms with lines are numbered, and the rest of the species and the slab's nearest atoms follow.", "cell_ang": [[11.907, 0.0, 0.0], [-5.954, 8.42, 0.0], [0.0, 0.0, 20.0]], "atoms": ["As1 0.00 0.00 0.00", "Ru2 0.02 0.01 -2.42", "H 0.58 -1.16 0.78", "H 0.70 1.08 0.79", "H -1.31 0.07 0.76", "Al -1.46 2.10 -2.54", "Al 1.51 -2.09 -2.54", "Al 1.51 2.10 -2.54", "Al -1.46 -2.09 -2.54", "Al -1.46 0.00 -4.61", "Al 1.51 0.00 -4.61", "Ru -2.99 0.01 -2.54", "Ru 3.03 0.00 -2.54", "Ru 0.02 -2.10 -4.62", "Ru 0.02 2.11 -4.62"]}, "run_times": ["the ground state of a slab in VASP, in PBEsol and then RPBE and then r²SCAN (68 atoms): 1,133 s on 16 vCPUs (AMD EPYC).", "a core hole of a slab in VASP, in PBEsol and then RPBE and then r²SCAN, 2 runs (68 atoms): 875 to 1,317 s each on 16 vCPUs (AMD EPYC)."]}